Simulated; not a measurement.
{"formula": "Ti6RhSn2", "space_group": "P-62m", "property": "optical response and colour of a metal", "method": {"name": "r²SCAN", "program": "dft", "known_error": "In our tests on 21 metals, its reflectance near 633 nm missed the measured one by 4 percentage points in the median, but by 19 to 28 in copper, TiN and AuAl₂, and in an earlier test by 38 in VN."}, "notes": ["The spectrum is that of independent particles, without local fields or spin–orbit coupling. The free electrons' damping isn't calculated, but taken as 0.1 eV. The transitions between bands are smeared by 0.1 eV, and their lifetimes, which would smooth peaks and dips, are left out.", "A reflectance is a flat surface's at normal incidence, and the colour is that of its mirror reflection in daylight. They and ε are means over polarisations. The film is free-standing and has that mean ε, and the sunlight is AM1.5G. The sphere is far smaller than the wavelength, and a value for a range is a mean over photon energy. The dip is the lowest clear local minimum from 390 to 750 nm, and its place is only rough.", "The lowest plasmon is taken as the first energy at which ε₁ rises through zero with an ε₂ under 2, or under 5 if that zero is sharp. The strongest peak of energy loss can lie far higher. Over 8 eV ε₁ often grazes zero, so the plasmon can be many eV wide, and another zero could have counted. Its energy hasn't been tested against measurement."], "caution": "Some of these results are doubtful; see the notes after them.", "structure": {"cell": {"a": 7.608, "c": 3.212}, "sites": [["Ti", "3f", 0.3882, 0, 0], ["Ti", "3g", 0.7458, 0, 0.5], ["Rh", "1a", 0, 0, 0], ["Sn", "2d", "1/3", "2/3", 0.5]], "relaxed_in": "r²SCAN", "starting_structure": "a calculated one from the Alexandria database"}, "values": {"unscreened_plasma_energy_of_free_electrons_eV": 3.5, "least_unscreened_plasma_energy_over_polarisations_eV": 1.55, "polarisation_of_plasmon_and_onset": "along c", "lowest_plasmon_eV": 15.88, "interband_onset_eV": null, "reflectance_percent": {"450 nm": 48, "550 nm": 50, "633 nm": 54, "650 nm": 54}, "permittivity_at_633_nm": {"ε1": -0.21, "ε2": 19}, "dip_in_reflectance": {"wavelength_nm": 510, "reflectance_percent": 47}, "interband_ε2": {"0.5 eV": 47, "0.75 eV": 34, "1 eV": 30, "1.25 eV": 31, "1.5 eV": 27, "2 eV": 18, "3 eV": 17, "5 eV": 9.9}, "plasmonic_quality_−ε1/ε2_at_633_nm": 0.01, "colour_CIELAB": {"L*": 76, "a*": 2, "b*": 3, "C*": 4}, "sunlight_absorbed_by_an_opaque_piece_percent": 44, "daylight_through_a_10_nm_film_percent": 27, "width_of_hyperbolic_range_eV": 0.0, "absorption_of_a_small_sphere_in_water_um2_per_um3": {"400 to 700 nm": 14, "700 to 1350 nm": 4.9}, "mean_interband_ε2_from_800_to_2500_nm": 32}, "ground_state": {"method": "r²SCAN", "program": "dft", "energy_above_hull_meV_per_atom": 65, "magnetic_order": "none"}, "notes_on_the_results": {"notes": ["The free electrons' plasma energy is 3.50 eV (1.6 across c and 5.7 along c). The plasmon is given for light polarised along c, where the crystal conducts best. That polarisation's ε₁ first rises through zero at 2.43 eV, but with an ε₂ of 12 that is too damped to count as a plasmon. The lowest zero that is sharp, or has little loss, is the plasmon at 15.88 eV.", "For light polarised along c, the ε₂ of the transitions between bands is already over 1 at 0.3 eV, the lowest energy that is looked at, so no onset is given. A clear window, in which it stays under 1 just above the plasmon, is looked for only where the plasmon lies under 5 eV.", "At 633 nm, by axis, ε is 1.9 + 19i across c and −4.4 + 19i along c. Depending on the polarisation, it reflects 52% across c and 58% along c, a contrast of 6 points.", "The absorption of a small sphere of it in water has no strong, clear peak between 0.5 and 5 eV, but rises to 47 μm² per μm³ by 5 eV. The sphere's plasmon needs ε₁ near −3.5 and a small ε₂.", "From 0.3 eV, the lowest energy that is looked at, to 2.43 eV, ε₁ is negative for one polarisation and positive for another, and that is the widest of several such stretches. But to count as hyperbolic it has to be larger in size than ε₂ in both, and no such range is 0.05 eV wide. Within that stretch it comes nearest at 0.72 eV, where ε is 16 + 41i across c and −49 + 32i along c.", "Its free electrons move almost only along one direction. Such a metal often opens a gap by a Peierls distortion, which needs a larger cell or less symmetry than the relaxation allows."]}, "run_times": {"this_property": ["r²SCAN single point with independent-particle optics (9 atoms, 504 k-points, 145 bands, k·p interpolation between the k-points): 2.5 min on 4 vCPUs (Intel Xeon)."]}}